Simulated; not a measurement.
{"formula": "Ru2MoGa", "space_group": "P4/mmm", "property": "Bader charges", "method": {"name": "r²SCAN, with Bader's analysis of the density", "program": "our DFT code", "known_error": "In our tests on over 100 crystals, our DFT code's and VASP's mean charges of an element differed by 0.01 e in the median, and by about 0.3 e at most, in perchlorates, where our DFT code's match a calculation with all the electrons."}, "notes": ["A Bader charge is not an oxidation state: in a salt it's usually smaller, and in an alloy it also counts how the atoms share the space.", "Our own script averages the atoms' charges, and gives any maximum of the density on a bond between two like atoms of a non-metal or metalloid to those atoms.", "Electrons between the atoms, as in an electride, count as an atom's unless the density has a maximum there."], "values": {"mean_charges_e": {"Ru": -0.61, "Mo": 0.73, "Ga": 0.5}, "mean_basin_volumes_Å3": {"Ru": 15.9, "Mo": 13.3, "Ga": 10.9}}, "structure": {"cell": {"a": 2.984, "c": 6.291}, "sites": [["Ru", "2g", 0, 0, 0.2607], ["Mo", "1c", 0.5, 0.5, 0], ["Ga", "1d", 0.5, 0.5, 0.5]], "relaxed_in": "r²SCAN", "starting_structure": "a calculated one from the Alexandria database"}, "ground_state": {"method": "r²SCAN", "program": "our DFT code", "energy_above_hull_meV_per_atom": 30, "magnetic_order": "none"}, "run_times": {"this_property": ["Our DFT code, r²SCAN single point with Bader charges (4 atoms, 3,584 k-points): 17 s on 4 vCPUs (AMD EPYC)."]}}